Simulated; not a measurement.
{"series": "Crystals in I4/mmm with 1 Lu, 2 Si and 2 X in the primitive cell (further candidates)", "what_changes": "the element X, and at times its site or the structure's type", "about": "These values are gathered from the members' own records, and the series may have further members that aren't given here. A pair of members is compared in the methods that have both. The methods disagree on it if two put it in opposite orders, each by more than any stated margin, and it's otherwise too close to tell if one is within that margin. Signs are counted likewise. A percentage is null where the mean size is within the margin. Agreement between methods doesn't show that they're right.", "quantities": [{"quantity": "the mean ρλ at 295 K, in 1e-16 Ω m²", "methods_and_checks": ["Plane-wave PAW DFT, on perfect crystals, each at its functional's own 0 K lattice."], "members": [{"member": "LuNi2Si2 (space group I4/mmm)", "r²SCAN": 9.7, "PBEsol": 9.5, "RPBE": 9.99, "r²SCAN with spin–orbit coupling": 9.75, "LAK": 9.8, "TASK": 9.74, "HSE06": 9.66}, {"member": "LuPd2Si2 (space group I4/mmm)", "r²SCAN": 11.0, "PBEsol": 10.8, "RPBE": 11.3, "r²SCAN with spin–orbit coupling": 11.1, "LAK": 11.1, "TASK": 11.1, "HSE06": 11.1}, {"member": "LuOs2Si2 (space group I4/mmm)", "r²SCAN": 11.8, "PBEsol": 11.1, "RPBE": 11.9, "r²SCAN with spin–orbit coupling": 12.6, "LAK": 11.8, "TASK": 11.9, "HSE06": 12.9}, {"member": "LuPt2Si2 (space group I4/mmm)", "note": "In RPBE the program warned that its phonons hadn't converged with their meshes. Its lattice has imaginary harmonic phonons at 295 K in r²SCAN, PBEsol, RPBE and r²SCAN with spin–orbit coupling, of up to 7.1i meV. Whether the real crystal keeps this structure wasn't calculated.", "r²SCAN": 11.2, "PBEsol": 11.1, "RPBE": 11.4, "r²SCAN with spin–orbit coupling": 12.3, "LAK": 11.3, "TASK": 11.3, "HSE06": 11.3}], "agreement": {"margin": 0.05, "all methods": {"on_each_member's_sign": {"agree": 4, "disagree": 0}, "on_each_pair's_order": {"agree": 5, "disagree": 0, "too_close_to_tell": 1}}, "PBEsol against r²SCAN": {"on_each_member's_sign": {"agree": 4, "disagree": 0}, "on_each_pair's_order": {"agree": 5, "disagree": 0, "too_close_to_tell": 1}, "mean_difference": -0.3, "mean_absolute_difference_as_percent_of_the_mean_size": 2.7, "mean_absolute_difference_in_changes_between_members_as_percent_of_their_mean_size": 27.7}, "RPBE against r²SCAN": {"on_each_member's_sign": {"agree": 4, "disagree": 0}, "on_each_pair's_order": {"agree": 6, "disagree": 0}, "mean_difference": 0.223, "mean_absolute_difference_as_percent_of_the_mean_size": 2.0, "mean_absolute_difference_in_changes_between_members_as_percent_of_their_mean_size": 10.6}, "r²SCAN with spin–orbit coupling against r²SCAN": {"on_each_member's_sign": {"agree": 4, "disagree": 0}, "on_each_pair's_order": {"agree": 6, "disagree": 0}, "mean_difference": 0.513, "mean_absolute_difference_as_percent_of_the_mean_size": 4.7, "mean_absolute_difference_in_changes_between_members_as_percent_of_their_mean_size": 59.2}, "LAK against r²SCAN": {"on_each_member's_sign": {"agree": 4, "disagree": 0}, "on_each_pair's_order": {"agree": 6, "disagree": 0}, "mean_difference": 0.075, "mean_absolute_difference_as_percent_of_the_mean_size": 0.7, "mean_absolute_difference_in_changes_between_members_as_percent_of_their_mean_size": 4.6}, "TASK against r²SCAN": {"on_each_member's_sign": {"agree": 4, "disagree": 0}, "on_each_pair's_order": {"agree": 6, "disagree": 0}, "mean_difference": 0.085, "mean_absolute_difference_as_percent_of_the_mean_size": 0.8, "mean_absolute_difference_in_changes_between_members_as_percent_of_their_mean_size": 2.8}, "HSE06 against r²SCAN": {"on_each_member's_sign": {"agree": 4, "disagree": 0}, "on_each_pair's_order": {"agree": 6, "disagree": 0}, "mean_difference": 0.315, "mean_absolute_difference_as_percent_of_the_mean_size": 3.1, "mean_absolute_difference_in_changes_between_members_as_percent_of_their_mean_size": 52.6}}}, {"quantity": "the bulk's mean phonon-limited resistivity at 295 K, in µΩ cm", "methods_and_checks": ["Plane-wave PAW DFT, on perfect crystals, each at its functional's own 0 K lattice. The linearised Boltzmann equation was solved with harmonic phonons and their couplings from density-functional perturbation theory. It leaves out thermal expansion, anharmonicity, defects, and scattering by other electrons or by spins. A mean resistivity is that of the mean conductivity. A mean free path is the Fermi surface's ρλ over the resistivity, unless it's weighted by the current. This method missed its lab check. At room temperature the main method differed from the measured phonon-limited resistivities of 10 compounds by a factor of 1.6 on average (7 too low). Studies of one compound can differ by 70%. It differed from 16 less certain values, most of which include defects' resistance, by a factor of 1.9 on average (15 too low)."], "members": [{"member": "LuNi2Si2 (space group I4/mmm)", "r²SCAN": 16.2, "PBEsol": 15.7, "RPBE": 16.8, "r²SCAN with spin–orbit coupling": 16.5}, {"member": "LuPd2Si2 (space group I4/mmm)", "r²SCAN": 15.2, "PBEsol": 15.7, "RPBE": 16.6, "r²SCAN with spin–orbit coupling": 15.6}, {"member": "LuOs2Si2 (space group I4/mmm)", "r²SCAN": 19.9, "PBEsol": 16.8, "RPBE": 20.0, "r²SCAN with spin–orbit coupling": 25.3}, {"member": "LuPt2Si2 (space group I4/mmm)", "note": "In RPBE the program warned that its phonons hadn't converged with their meshes. Its lattice has imaginary harmonic phonons at 295 K in r²SCAN, PBEsol, RPBE and r²SCAN with spin–orbit coupling, of up to 7.1i meV. Whether the real crystal keeps this structure wasn't calculated."}], "agreement": {"margin": 0.05, "all methods": {"on_each_member's_sign": {"agree": 3, "disagree": 0}, "on_each_pair's_order": {"agree": 2, "disagree": 0, "too_close_to_tell": 1}}, "PBEsol against r²SCAN": {"on_each_member's_sign": {"agree": 3, "disagree": 0}, "on_each_pair's_order": {"agree": 2, "disagree": 0, "too_close_to_tell": 1}, "mean_difference": -1.03, "mean_absolute_difference_as_percent_of_the_mean_size": 8.0, "mean_absolute_difference_in_changes_between_members_as_percent_of_their_mean_size": 76.6}, "RPBE against r²SCAN": {"on_each_member's_sign": {"agree": 3, "disagree": 0}, "on_each_pair's_order": {"agree": 3, "disagree": 0}, "mean_difference": 0.7, "mean_absolute_difference_as_percent_of_the_mean_size": 4.1, "mean_absolute_difference_in_changes_between_members_as_percent_of_their_mean_size": 27.7}, "r²SCAN with spin–orbit coupling against r²SCAN": {"on_each_member's_sign": {"agree": 3, "disagree": 0}, "on_each_pair's_order": {"agree": 3, "disagree": 0}, "mean_difference": 2.03, "mean_absolute_difference_as_percent_of_the_mean_size": 11.9, "mean_absolute_difference_in_changes_between_members_as_percent_of_their_mean_size": 108.5}}}, {"quantity": "the mean resistivity of a 10 nm square line with diffuse walls at 295 K, in µΩ cm", "methods_and_checks": ["Plane-wave PAW DFT, on perfect crystals, each at its functional's own 0 K lattice. Each film or square line is a flawless single crystal at 295 K, with the bulk's bands, and with walls that are assumed to scatter every electron diffusely. Grain boundaries, liners, surface states and confinement are left out, so the narrowest widths only show that model's limit. It's solved in the relaxation-time approximation, in which each state takes the transport time of the nearest patch of the Fermi surface in the bulk's full Boltzmann solution for scattering by phonons. A mean is over 192 evenly spread orientations, as for long grains in series. This model passed its lab check on elemental metals' films. With diffuse faces the main method differed from 16 measured rises in resistivity of thin single-crystal films, of 6 elemental metals and nearly all from one laboratory, by 39% on average (12 too low), where our limit for passing is 50%, and gave about half of the one magnet's. It differed from 12 less certain values by a factor of 1.5 on average. An earlier study of this model missed a stricter limit on more films. Lines are unchecked. No compound has a firm check."], "members": [{"member": "LuNi2Si2 (space group I4/mmm)", "r²SCAN": 27.8, "PBEsol": 27.0, "RPBE": 28.8, "r²SCAN with spin–orbit coupling": 28.1}, {"member": "LuPd2Si2 (space group I4/mmm)", "r²SCAN": 30.1, "PBEsol": 30.6, "RPBE": 31.8, "r²SCAN with spin–orbit coupling": 30.7}, {"member": "LuOs2Si2 (space group I4/mmm)", "r²SCAN": 31.6, "PBEsol": 27.8, "RPBE": 31.7, "r²SCAN with spin–orbit coupling": 37.4}], "agreement": {"margin": 0.2, "all methods": {"on_each_member's_sign": {"agree": 3, "disagree": 0}, "on_each_pair's_order": {"agree": 2, "disagree": 1}}, "PBEsol against r²SCAN": {"on_each_member's_sign": {"agree": 3, "disagree": 0}, "on_each_pair's_order": {"agree": 2, "disagree": 1}, "mean_difference": -1.37, "mean_absolute_difference_as_percent_of_the_mean_size": 5.7, "mean_absolute_difference_in_changes_between_members_as_percent_of_their_mean_size": 113.2}, "RPBE against r²SCAN": {"on_each_member's_sign": {"agree": 3, "disagree": 0}, "on_each_pair's_order": {"agree": 2, "disagree": 0, "too_close_to_tell": 1}, "mean_difference": 0.933, "mean_absolute_difference_as_percent_of_the_mean_size": 3.1, "mean_absolute_difference_in_changes_between_members_as_percent_of_their_mean_size": 42.1}, "r²SCAN with spin–orbit coupling against r²SCAN": {"on_each_member's_sign": {"agree": 3, "disagree": 0}, "on_each_pair's_order": {"agree": 3, "disagree": 0}, "mean_difference": 2.23, "mean_absolute_difference_as_percent_of_the_mean_size": 7.5, "mean_absolute_difference_in_changes_between_members_as_percent_of_their_mean_size": 144.7}}}]}